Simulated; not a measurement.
{"formula": "MnWO4", "space_group": "C2/c", "property": "effective masses", "method": {"name": "r²SCAN+U without spin–orbit coupling or phonons, as the bare bands' conductivity masses, averaged over each edge's carriers at 300 K", "program": "The DFT code and BoltzTraP2 26.3.1"}, "notes": ["A carrier's mass is the harmonic mean over directions.", "The distance to the next band is the least at one k-point, among the states within 0.1 eV of the edge.", "The masses are averaged over magnetic domains.", "Spin–orbit coupling on its heavy atoms can change the masses markedly.", "The moments are held in their order, which a real crystal may have lost at 300 K. Another order, even of nearly the same energy, can halve or double a heavy mass.", "These masses can depend strongly on the U, and with the same U two codes differed by a quarter in one of our tests. Real carriers in such a crystal may hop as small polarons, which are left out.", "The remaining notes are on the crystal's structure and ground state.", "In our tests on oxides of divalent Mn or Ni, the gap in r²SCAN with a U was mostly too narrow, by up to 1.8 eV.", "r²SCAN+U can choose the wrong magnetic order, or give one to a crystal that really has none."], "caution": "Some of these results are doubtful; see the notes after them.", "structure": {"cell": {"a": 11, "b": 5.729, "c": 4.93, "beta": 113.23}, "sites": [["Mn", "4c", 0.25, 0.25, 0], ["W", "4e", 0, 0.1915, 0.25], ["O", "8f", 0.1017, 0.0973, 0.6478], ["O", "8f", 0.1228, 0.3764, 0.2141]], "relaxed_in": "r²SCAN+U (U = 1.7 eV on Mn and 3 eV on W)", "starting_structure": "a calculated one from the Open Quantum Materials Database"}, "values": {"electron_mass_mₑ": 4.6, "electron_masses_by_direction_mₑ": {"along b": 3.2, "at 3° from c": 3.8, "at 3° from the normal to the bc plane": 14}, "electron_density_of_states_mass_mₑ": 10, "effective_density_of_conduction_states_at_300_K_per_cm3": 8.1e+20, "distance_to_the_next_conduction_band_of_its_spin_eV": 0.04, "hole_mass_mₑ": 2.3, "hole_masses_by_direction_mₑ": {"at 21° from [101]": 1.2, "along b": 3.3, "at 23° from [10−1]": 6.6}, "hole_density_of_states_mass_mₑ": 4.4, "effective_density_of_valence_states_at_300_K_per_cm3": 2.3e+20, "distance_to_the_next_valence_band_of_its_spin_eV": 0.11}, "ground_state": {"method": "r²SCAN+U", "program": "dft", "energy_above_hull_meV_per_atom": 66, "magnetic_order": "antiferromagnetic"}, "notes_on_the_results": {"notes": ["The magnetic cell is twice as large as the crystal's primitive cell. That folds the bands, so the next band can be the same one, brought from another wavevector.", "The remaining notes are on the crystal's structure and ground state.", "The crystal lies 66 meV per atom above another structure of this formula, a measured one (COD 9013908) in space group P2/c."], "on_the_method": {"known_error": "We have no test on magnets or on bands as narrow as its electrons', whose masses depend strongly on the functional and the U, and whose real carriers often hop as small polarons."}}, "run_times": {"this_property": ["r²SCAN+U single point with band energies, 6 runs (24 atoms, 168 k-points, spin-polarised): from 32 s (bands at 1 k-point) to 1.8 min (bands at 320 k-points) on 16 vCPUs (AMD EPYC), summing to 6.3 min.", "BoltzTraP2, band interpolation and Boltzmann transport (24 atoms, 14 bands, 635 irreducible k-points): 12 s on 4 vCPUs (AMD EPYC).", "Together these used 1.7 vCPU-hours."]}}